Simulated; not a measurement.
{"material": "amorphous Si₀.₉Hf₀.₁O₂ on InGaP₂", "family": "amorphous insulators on silicon, germanium and other cubic channels", "design": {"channel": "InGaP2", "host": "Si", "guest": "Hf", "share": 0.1, "nitrogen": 0}, "what": "one periodic stack of amorphous Si₀.₉Hf₀.₁O₂ and InGaP₂(001), with two interfaces", "formula": "Ga24Hf5In24O108P40Si43", "method": "A stack is periodic, with two abrupt interfaces on InGaP₂(001), and has no native oxide, interlayer, hydrogen or fixed charge. Both of the channel's faces end in Ga and In. The insulator has just enough extra anions to take the electrons of the faces' cut bonds. The channel is an unstrained, ordered cell of eight atoms, and not a random alloy. The insulator was melted and quenched between the faces by the learned potential PET-MAD, with every mass set to 25 u, under restraints that keep the channel whole, its back bonds free of anions, the anions apart and the film unpolarised. Then r²SCAN relaxed it for up to about eight steps at one k-point, with the channel's inner planes held, and lined up the two sides by the potentials at their atoms. The insulator's edges are medians over 6 cells of the glass alone, which PET-MAD quenched and r²SCAN relaxed. They are from PBE0 with 1/ε∞ of exact exchange, in one snapshot of PET-MAD's zero-point and 300 K vibrations. The channel's edges are HSE06's at r²SCAN's lattice, with the valence edge raised as spin–orbit coupling raises r²SCAN's. The code is our DFT code, but for the channel's lattice and spin–orbit shift and the glass's ε∞, which are VASP's.", "check_against_measurements": {"summary": "This method failed its check, against internal photoemission from one group on 12 channels and photoemission from seven groups on silicon. Between channels, a change in the insulator's conduction edge over the channel's valence edge was 0.68 eV off (root mean square), where 0.5 was allowed and predicting no change gives 0.70. A change of insulator was 0.69 eV off for electrons, against 0.64, and 0.87 for holes, against 0.92. Without silica, both were about twice as far off as predicting no change. Against internal photoemission, the conduction edges of insulators other than silica lay 0.5 eV too low on silicon, on average, and 0.5 eV too high on germanium. Barriers for holes were 0.7 eV too high on average, and Al₂O₃'s and HfO₂'s on silicon 0.9 to 2.3 eV too high. Nine of the alloy channels weren't compared, SiGe among them. The channel's gap, which the barrier for electrons subtracts, is unchecked, as are the density, the permittivity and the bonds.", "properties": {}}, "caveats": ["The potential feels no long-range field, and it sets where the ions near the interface end up, and so the interface's dipole. Melting eight pairs again in r²SCAN moved their mean barriers by up to 0.7 eV, and the standard errors leave that out.", "A stack has a gap if r²SCAN gives it over 0.3 eV at its one k-point. The others are averaged in, and the mean is unsound if they are the majority.", "By our own rule, a cell is partly crystallised if its cations' strongest Bragg peak is over half a perfect crystal's. Glassy ones have 0.15 to 0.4 of it, and some lie between.", "The hybrid's gaps of these glasses can miss those of real films by about 2 eV either way. Silica's is 9.9 eV against a measured 8.9 (Afanas'ev and Stesmans, 2000)."], "this_stack": {"electron_barrier_ev": 3.895, "hole_barrier_ev": 3.496, "r2scan_gap_at_one_k_point_ev": 1.596}, "mean_of_all_stacks": {"electron_barrier_ev": 3.768, "hole_barrier_ev": 3.623, "percent_with_a_gap": 100.0}, "partly_crystallised": false, "strongest_bragg_peak_of_the_cations": 0.284, "mean_atom_of_the_channel_faces": {"bonds_to_insulator_anions": 2.062, "bonds_to_insulator_cations": 0.312, "bonds_along_the_face": 0.0, "share_with_under_four_bonds": 0.062}, "largest_force_left_ev_angstrom": 0.112, "quench_ps": 13.8, "structure_from_learned_potential": {"lattice_angstrom": [[11.355, 0.0, 0.0], [0.0, 11.355, 0.0], [0.0, 0.0, 33.108]], "sites_fractional": [["Ga", 0.9774, 0.0167, 0.4307], ["In", 0.2401, 0.2174, 0.4391], ["Ga", 0.0064, 0.4727, 0.4231], ["In", 0.2544, 0.7669, 0.4291], ["Ga", 0.5288, 0.0223, 0.4258], ["In", 0.7339, 0.2511, 0.4216], ["Ga", 0.5154, 0.5179, 0.426], ["In", 0.7449, 0.7402, 0.4296], ["P", 0.1343, 0.3566, 0.3854], ["P", 0.3918, 0.1333, 0.3869], ["P", 0.11, 0.8897, 0.3897], ["P", 0.3825, 0.6341, 0.3874], ["P", 0.6135, 0.3873, 0.3816], ["P", 0.8773, 0.1269, 0.381], ["P", 0.6201, 0.8735, 0.3861], ["P", 0.8982, 0.626, 0.3897], ["Ga", 0.0034, 0.2479, 0.3424], ["In", 0.2545, 0.0062, 0.3441], ["Ga", 0.0044, 0.7557, 0.3445], ["In", 0.253, 0.5005, 0.3437], ["Ga", 0.4991, 0.2542, 0.342], ["In", 0.7478, 0.9965, 0.3411], ["Ga", 0.5012, 0.753, 0.3431], ["In", 0.7595, 0.508, 0.3426], ["P", 0.1144, 0.125, 0.3001], ["P", 0.3856, 0.375, 0.3001], ["P", 0.1144, 0.625, 0.3001], ["P", 0.3856, 0.875, 0.3001], ["P", 0.6144, 0.125, 0.3001], ["P", 0.8856, 0.375, 0.3001], ["P", 0.6144, 0.625, 0.3001], ["P", 0.8856, 0.875, 0.3001], ["Ga", 0.0, 0.0, 0.2572], ["In", 0.25, 0.25, 0.2572], ["Ga", 0.0, 0.5, 0.2572], ["In", 0.25, 0.75, 0.2572], ["Ga", 0.5, 0.0, 0.2572], ["In", 0.75, 0.25, 0.2572], ["Ga", 0.5, 0.5, 0.2572], ["In", 0.75, 0.75, 0.2572], ["P", 0.1144, 0.375, 0.2144], ["P", 0.3856, 0.125, 0.2144], ["P", 0.1144, 0.875, 0.2144], ["P", 0.3856, 0.625, 0.2144], ["P", 0.6144, 0.375, 0.2144], ["P", 0.8856, 0.125, 0.2144], ["P", 0.6144, 0.875, 0.2144], ["P", 0.8856, 0.625, 0.2144], ["Ga", 0.0, 0.25, 0.1715], ["In", 0.25, 0.0, 0.1715], ["Ga", 0.0, 0.75, 0.1715], ["In", 0.25, 0.5, 0.1715], ["Ga", 0.5, 0.25, 0.1715], ["In", 0.75, 0.0, 0.1715], ["Ga", 0.5, 0.75, 0.1715], ["In", 0.75, 0.5, 0.1715], ["P", 0.1144, 0.125, 0.1286], ["P", 0.3856, 0.375, 0.1286], ["P", 0.1144, 0.625, 0.1286], ["P", 0.3856, 0.875, 0.1286], ["P", 0.6144, 0.125, 0.1286], ["P", 0.8856, 0.375, 0.1286], ["P", 0.6144, 0.625, 0.1286], ["P", 0.8856, 0.875, 0.1286], ["Ga", 0.0005, 0.0046, 0.0844], ["In", 0.2525, 0.2459, 0.0863], ["Ga", 0.9948, 0.5062, 0.0867], ["In", 0.2494, 0.7547, 0.0864], ["Ga", 0.5029, 0.0004, 0.0861], ["In", 0.7484, 0.2519, 0.0841], ["Ga", 0.5045, 0.4963, 0.0873], ["In", 0.7529, 0.7495, 0.0848], ["P", 0.109, 0.3787, 0.0457], ["P", 0.3823, 0.1152, 0.0447], ["P", 0.126, 0.887, 0.043], ["P", 0.3966, 0.6318, 0.0472], ["P", 0.6159, 0.3813, 0.0418], ["P", 0.8819, 0.1289, 0.0384], ["P", 0.6271, 0.887, 0.0424], ["P", 0.8903, 0.6267, 0.0409], ["Ga", 0.0033, 0.2569, 0.0006], ["In", 0.2386, 0.0173, 0.9929], ["Ga", 0.007, 0.7635, 0.0033], ["In", 0.265, 0.4957, 0.0132], ["Ga", 0.4973, 0.2414, 0.0062], ["In", 0.7841, 0.9693, 0.9938], ["Ga", 0.5248, 0.7452, 0.0047], ["In", 0.7315, 0.5255, 0.9975], ["Si", 0.3651, 0.5765, 0.7288], ["O", 0.3837, 0.4441, 0.7116], ["O", 0.2632, 0.7431, 0.5636], ["Si", 0.5361, 0.3824, 0.5049], ["O", 0.642, 0.1124, 0.4509], ["O", 0.3909, 0.1006, 0.6063], ["O", 0.3794, 0.648, 0.624], ["Si", 0.0913, 0.4348, 0.5122], ["O", 0.8241, 0.4792, 0.6736], ["O", 0.3664, 0.3385, 0.987], ["O", 0.051, 0.5293, 0.5453], ["Si", 0.319, 0.3807, 0.5564], ["O", 0.8366, 0.1865, 0.7687], ["O", 0.76, 0.1893, 0.5467], ["O", 0.5084, 0.7594, 0.8215], ["Si", 0.7746, 0.9369, 0.8905], ["O", 0.9968, 0.0583, 0.6707], ["O", 0.7879, 0.2232, 0.9275], ["Si", 0.1557, 0.3237, 0.8077], ["O", 0.7188, 0.0031, 0.5112], ["Si", 0.2394, 0.5731, 0.9052], ["Si", 0.9527, 0.1252, 0.8579], ["O", 0.4596, 0.3164, 0.8485], ["Si", 0.8787, 0.1421, 0.6638], ["Si", 0.6226, 0.8297, 0.6049], ["O", 0.2938, 0.4775, 0.8738], ["O", 0.4523, 0.5871, 0.7677], ["O", 0.0441, 0.1509, 0.895], ["O", 0.6288, 0.0729, 0.7535], ["O", 0.8988, 0.2511, 0.8421], ["O", 0.8833, 0.8699, 0.5477], ["O", 0.6381, 0.6652, 0.9809], ["O", 0.8408, 0.0467, 0.8697], ["Si", 0.4368, 0.6397, 0.8126], ["O", 0.9269, 0.2755, 0.6644], ["O", 0.5951, 0.3495, 0.7013], ["O", 0.9852, 0.871, 0.6229], ["O", 0.4032, 0.2546, 0.6676], ["Si", 0.1613, 0.077, 0.6854], ["O", 0.7947, 0.4749, 0.9441], ["O", 0.0408, 0.2956, 0.7806], ["Si", 0.0236, 0.5695, 0.5913], ["Si", 0.4778, 0.6771, 0.6572], ["O", 0.8792, 0.7234, 0.769], ["O", 0.2025, 0.1532, 0.6465], ["O", 0.0244, 0.0601, 0.8232], ["O", 0.392, 0.8957, 0.8948], ["Si", 0.9274, 0.8474, 0.7527], ["Si", 0.4568, 0.3193, 0.7071], ["O", 0.8333, 0.1761, 0.4768], ["O", 0.233, 0.2805, 0.9209], ["O", 0.3579, 0.0696, 0.95], ["Si", 0.3095, 0.0023, 0.9106], ["O", 0.6199, 0.2189, 0.8093], ["Si", 0.0444, 0.5141, 0.8528], ["O", 0.3054, 0.144, 0.4894], ["O", 0.4943, 0.0899, 0.5335], ["O", 0.0505, 0.1572, 0.4552], ["Si", 0.7704, 0.0788, 0.7461], ["O", 0.7125, 0.6676, 0.8408], ["O", 0.442, 0.3353, 0.538], ["Si", 0.7058, 0.148, 0.5019], ["Si", 0.6687, 0.1481, 0.93], ["O", 0.9583, 0.8417, 0.7038], ["O", 0.5973, 0.5014, 0.5223], ["O", 0.8188, 0.1179, 0.6202], ["Si", 0.8135, 0.899, 0.5058], ["O", 0.1812, 0.1201, 0.7284], ["Si", 0.5136, 0.0817, 0.5829], ["Hf", 0.0387, 0.8397, 0.9182], ["Si", 0.3107, 0.7967, 0.5217], ["O", 0.5785, 0.5792, 0.6626], ["O", 0.4276, 0.8035, 0.9661], ["O", 0.6338, 0.2809, 0.4947], ["O", 0.7389, 0.778, 0.4925], ["O", 0.3187, 0.6862, 0.9093], ["O", 0.3232, 0.937, 0.5307], ["O", 0.0723, 0.5822, 0.8097], ["O", 0.2936, 0.6506, 0.8174], ["O", 0.9034, 0.3522, 0.4402], ["O", 0.5986, 0.1849, 0.6002], ["Si", 0.5937, 0.2646, 0.8543], ["O", 0.7628, 0.832, 0.6154], ["Si", 0.8742, 0.39, 0.6405], ["O", 0.7139, 0.0035, 0.9324], ["O", 0.2362, 0.4307, 0.7905], ["O", 0.2139, 0.7759, 0.4866], ["O", 0.0039, 0.3238, 0.9459], ["O", 0.2321, 0.9725, 0.8093], ["O", 0.8315, 0.9541, 0.7576], ["Si", 0.097, 0.9356, 0.8182], ["O", 0.5984, 0.1691, 0.9713], ["O", 0.5931, 0.1607, 0.8886], ["O", 0.4322, 0.7317, 0.5075], ["Si", 0.3886, 0.0376, 0.504], ["O", 0.456, 0.2364, 0.7471], ["O", 0.787, 0.1042, 0.6981], ["O", 0.4615, 0.4165, 0.4641], ["O", 0.099, 0.3813, 0.8499], ["O", 0.0832, 0.7157, 0.957], ["O", 0.2934, 0.3102, 0.5978], ["O", 0.0467, 0.8746, 0.7776], ["O", 0.301, 0.0885, 0.8723], ["O", 0.5491, 0.729, 0.899], ["O", 0.8669, 0.8387, 0.9024], ["Si", 0.4308, 0.439, 0.8698], ["O", 0.2519, 0.4942, 0.9481], ["O", 0.1815, 0.949, 0.929], ["Si", 0.325, 0.207, 0.6302], ["Si", 0.9021, 0.2912, 0.7926], ["Si", 0.7376, 0.2093, 0.5936], ["Hf", 0.6761, 0.4996, 0.7021], ["Si", 0.2776, 0.6292, 0.5918], ["O", 0.6107, 0.7359, 0.5685], ["O", 0.9746, 0.4563, 0.615], ["Si", 0.204, 0.5707, 0.7899], ["O", 0.8992, 0.9201, 0.4663], ["O", 0.6711, 0.8898, 0.8616], ["O", 0.4338, 0.0827, 0.8038], ["O", 0.1069, 0.5906, 0.8892], ["O", 0.0933, 0.4985, 0.4686], ["Si", 0.3029, 0.089, 0.8232], ["O", 0.4034, 0.6815, 0.6988], ["Si", 0.8878, 0.812, 0.5931], ["O", 0.4902, 0.545, 0.8454], ["O", 0.2296, 0.6052, 0.7431], ["O", 0.5758, 0.9572, 0.5912], ["O", 0.1621, 0.9338, 0.6734], ["Si", 0.3295, 0.3672, 0.9409], ["O", 0.2377, 0.2124, 0.8136], ["O", 0.5454, 0.7968, 0.6445], ["O", 0.939, 0.8906, 0.9745], ["O", 0.6823, 0.367, 0.8689], ["Hf", 0.8305, 0.3782, 0.9008], ["O", 0.2153, 0.3697, 0.5223], ["O", 0.1484, 0.6069, 0.6116], ["Si", 0.0228, 0.91, 0.6675], ["O", 0.438, 0.9622, 0.4654], ["Hf", 0.8053, 0.5905, 0.7978], ["O", 0.6125, 0.6265, 0.4505], ["Si", 0.6136, 0.7589, 0.8558], ["Si", 0.1027, 0.2273, 0.9307], ["Si", 0.5316, 0.1529, 0.7774], ["O", 0.0815, 0.8586, 0.8592], ["Si", 0.9518, 0.253, 0.4729], ["O", 0.6924, 0.574, 0.7545], ["Hf", 0.5915, 0.6718, 0.5139], ["O", 0.9994, 0.3226, 0.5115], ["O", 0.7727, 0.3402, 0.6098], ["O", 0.114, 0.1548, 0.9741], ["O", 0.8459, 0.4182, 0.787], ["Si", 0.4278, 0.7773, 0.9186], ["O", 0.4508, 0.4042, 0.9182], ["O", 0.9272, 0.6746, 0.5895], ["O", 0.323, 0.5203, 0.5647], ["O", 0.9058, 0.5089, 0.8608]]}, "structure_after_r2scan": {"lattice_angstrom": [[11.355, 0.0, 0.0], [0.0, 11.355, 0.0], [0.0, 0.0, 33.108]], "sites_fractional": [["Ga", 0.9752, 0.0085, 0.4321], ["In", 0.2394, 0.2178, 0.4429], ["Ga", 0.9988, 0.469, 0.4231], ["In", 0.2597, 0.7677, 0.4281], ["Ga", 0.5229, 0.0159, 0.426], ["In", 0.7315, 0.2414, 0.4204], ["Ga", 0.5105, 0.5074, 0.4264], ["In", 0.7389, 0.7314, 0.4301], ["P", 0.1315, 0.3531, 0.3868], ["P", 0.3886, 0.1343, 0.3883], ["P", 0.1096, 0.8867, 0.3899], ["P", 0.3825, 0.6293, 0.3873], ["P", 0.612, 0.3818, 0.3816], ["P", 0.8772, 0.1194, 0.381], ["P", 0.6166, 0.8677, 0.3864], ["P", 0.8946, 0.6241, 0.3894], ["Ga", 0.0016, 0.2455, 0.3429], ["In", 0.253, 0.0056, 0.3449], ["Ga", 0.0036, 0.7545, 0.3445], ["In", 0.2494, 0.497, 0.3442], ["Ga", 0.4967, 0.2512, 0.3421], ["In", 0.7441, 0.9918, 0.3413], ["Ga", 0.4992, 0.7496, 0.3428], ["In", 0.757, 0.5057, 0.3428], ["P", 0.1144, 0.125, 0.3001], ["P", 0.3856, 0.375, 0.3001], ["P", 0.1144, 0.625, 0.3001], ["P", 0.3856, 0.875, 0.3001], ["P", 0.6144, 0.125, 0.3001], ["P", 0.8856, 0.375, 0.3001], ["P", 0.6144, 0.625, 0.3001], ["P", 0.8856, 0.875, 0.3001], ["Ga", 0.0, 0.0, 0.2572], ["In", 0.25, 0.25, 0.2572], ["Ga", 0.0, 0.5, 0.2572], ["In", 0.25, 0.75, 0.2572], ["Ga", 0.5, 0.0, 0.2572], ["In", 0.75, 0.25, 0.2572], ["Ga", 0.5, 0.5, 0.2572], ["In", 0.75, 0.75, 0.2572], ["P", 0.1144, 0.375, 0.2144], ["P", 0.3856, 0.125, 0.2144], ["P", 0.1144, 0.875, 0.2144], ["P", 0.3856, 0.625, 0.2144], ["P", 0.6144, 0.375, 0.2144], ["P", 0.8856, 0.125, 0.2144], ["P", 0.6144, 0.875, 0.2144], ["P", 0.8856, 0.625, 0.2144], ["Ga", 0.0, 0.25, 0.1715], ["In", 0.25, 0.0, 0.1715], ["Ga", 0.0, 0.75, 0.1715], ["In", 0.25, 0.5, 0.1715], ["Ga", 0.5, 0.25, 0.1715], ["In", 0.75, 0.0, 0.1715], ["Ga", 0.5, 0.75, 0.1715], ["In", 0.75, 0.5, 0.1715], ["P", 0.1144, 0.125, 0.1286], ["P", 0.3856, 0.375, 0.1286], ["P", 0.1144, 0.625, 0.1286], ["P", 0.3856, 0.875, 0.1286], ["P", 0.6144, 0.125, 0.1286], ["P", 0.8856, 0.375, 0.1286], ["P", 0.6144, 0.625, 0.1286], ["P", 0.8856, 0.875, 0.1286], ["Ga", 0.9986, 0.0027, 0.0845], ["In", 0.2508, 0.2473, 0.0862], ["Ga", 0.9935, 0.5058, 0.0867], ["In", 0.2493, 0.7536, 0.086], ["Ga", 0.4991, 0.0029, 0.0862], ["In", 0.7447, 0.2534, 0.0837], ["Ga", 0.5032, 0.4958, 0.0869], ["In", 0.7488, 0.7508, 0.0836], ["P", 0.1046, 0.3759, 0.0457], ["P", 0.3745, 0.1118, 0.044], ["P", 0.1205, 0.8815, 0.0424], ["P", 0.3918, 0.6254, 0.046], ["P", 0.6098, 0.3803, 0.0396], ["P", 0.8726, 0.1204, 0.0395], ["P", 0.614, 0.885, 0.0419], ["P", 0.8833, 0.6206, 0.0403], ["Ga", 0.9959, 0.2479, 0.0035], ["In", 0.2301, 0.0107, 0.9918], ["Ga", 0.9971, 0.7591, 0.0032], ["In", 0.2572, 0.492, 0.0107], ["Ga", 0.4858, 0.2409, 0.0052], ["In", 0.7698, 0.9635, 0.9931], ["Ga", 0.5163, 0.7402, 0.0028], ["In", 0.7254, 0.5254, 0.9938], ["Si", 0.3458, 0.5666, 0.7263], ["O", 0.367, 0.4356, 0.7083], ["O", 0.246, 0.718, 0.5598], ["Si", 0.5278, 0.3697, 0.5052], ["O", 0.6376, 0.1049, 0.4506], ["O", 0.3853, 0.0823, 0.606], ["O", 0.3662, 0.6448, 0.6219], ["Si", 0.0822, 0.4272, 0.5115], ["O", 0.8087, 0.4625, 0.6736], ["O", 0.3482, 0.3288, 0.9854], ["O", 0.0483, 0.5124, 0.5479], ["Si", 0.3049, 0.361, 0.5544], ["O", 0.8053, 0.1622, 0.7689], ["O", 0.7578, 0.1756, 0.5458], ["O", 0.4778, 0.7422, 0.8228], ["Si", 0.7474, 0.9222, 0.8908], ["O", 0.98, 0.04, 0.6711], ["O", 0.7631, 0.2149, 0.9215], ["Si", 0.1243, 0.305, 0.8044], ["O", 0.7134, 0.9925, 0.51], ["Si", 0.2087, 0.5542, 0.903], ["Si", 0.9214, 0.1116, 0.8585], ["O", 0.4234, 0.2945, 0.8457], ["Si", 0.8629, 0.1248, 0.6635], ["Si", 0.6123, 0.8191, 0.6046], ["O", 0.2616, 0.4578, 0.8715], ["O", 0.4281, 0.5759, 0.7663], ["O", 0.0084, 0.1371, 0.8972], ["O", 0.5984, 0.0567, 0.749], ["O", 0.8684, 0.2367, 0.8411], ["O", 0.8736, 0.8553, 0.5486], ["O", 0.6475, 0.6801, 0.9826], ["O", 0.8086, 0.0304, 0.8672], ["Si", 0.4083, 0.6228, 0.8115], ["O", 0.9118, 0.258, 0.6656], ["O", 0.573, 0.3344, 0.6958], ["O", 0.9736, 0.8517, 0.6237], ["O", 0.376, 0.2463, 0.6637], ["Si", 0.1445, 0.0589, 0.6848], ["O", 0.7608, 0.4668, 0.9381], ["O", 0.0087, 0.2739, 0.7779], ["Si", 0.0143, 0.5538, 0.5931], ["Si", 0.463, 0.6709, 0.6557], ["O", 0.8494, 0.7028, 0.7674], ["O", 0.188, 0.122, 0.6434], ["O", 0.9975, 0.0471, 0.8247], ["O", 0.3707, 0.8751, 0.8946], ["Si", 0.8954, 0.8285, 0.7519], ["Si", 0.4343, 0.3082, 0.7028], ["O", 0.8287, 0.1679, 0.4759], ["O", 0.2069, 0.2612, 0.9204], ["O", 0.3455, 0.0547, 0.9469], ["Si", 0.2918, 0.9868, 0.9082], ["O", 0.5864, 0.1971, 0.8067], ["Si", 0.0161, 0.499, 0.8489], ["O", 0.2923, 0.1224, 0.4907], ["O", 0.4866, 0.0744, 0.5328], ["O", 0.0469, 0.1521, 0.455], ["Si", 0.7409, 0.0584, 0.7438], ["O", 0.6821, 0.6468, 0.839], ["O", 0.4312, 0.3215, 0.5374], ["Si", 0.7017, 0.1378, 0.501], ["Si", 0.6454, 0.1385, 0.9274], ["O", 0.9333, 0.824, 0.7037], ["O", 0.5861, 0.4899, 0.5229], ["O", 0.8064, 0.1026, 0.6195], ["Si", 0.8076, 0.8875, 0.506], ["O", 0.1663, 0.1132, 0.7261], ["Si", 0.5078, 0.07, 0.582], ["Hf", 0.0177, 0.8335, 0.9187], ["Si", 0.3003, 0.7778, 0.5201], ["O", 0.5633, 0.5718, 0.6596], ["O", 0.4038, 0.775, 0.9655], ["O", 0.6267, 0.2695, 0.4961], ["O", 0.7315, 0.7674, 0.4929], ["O", 0.2888, 0.6674, 0.907], ["O", 0.3229, 0.9154, 0.5315], ["O", 0.0469, 0.5667, 0.8061], ["O", 0.2649, 0.6303, 0.8154], ["O", 0.8976, 0.3453, 0.4394], ["O", 0.5896, 0.1778, 0.5977], ["Si", 0.558, 0.245, 0.8511], ["O", 0.7517, 0.811, 0.6159], ["Si", 0.864, 0.3739, 0.6412], ["O", 0.6909, 0.995, 0.9319], ["O", 0.2047, 0.4111, 0.7863], ["O", 0.2044, 0.7696, 0.4843], ["O", 0.9856, 0.3107, 0.95], ["O", 0.2001, 0.9551, 0.8076], ["O", 0.7954, 0.9312, 0.7558], ["Si", 0.0656, 0.9207, 0.8182], ["O", 0.582, 0.1666, 0.9695], ["O", 0.5643, 0.1459, 0.8869], ["O", 0.4202, 0.7104, 0.505], ["Si", 0.3808, 0.0191, 0.5042], ["O", 0.4323, 0.2265, 0.7431], ["O", 0.768, 0.0861, 0.6966], ["O", 0.4549, 0.4025, 0.4637], ["O", 0.0675, 0.3651, 0.8461], ["O", 0.0654, 0.7067, 0.9559], ["O", 0.2682, 0.2777, 0.5918], ["O", 0.0098, 0.8604, 0.7786], ["O", 0.2847, 0.069, 0.8689], ["O", 0.5214, 0.7012, 0.899], ["O", 0.8434, 0.8302, 0.9049], ["Si", 0.3978, 0.4182, 0.8669], ["O", 0.2256, 0.477, 0.9461], ["O", 0.1629, 0.9402, 0.9274], ["Si", 0.306, 0.1844, 0.6269], ["Si", 0.8708, 0.2704, 0.7908], ["Si", 0.7301, 0.1965, 0.5922], ["Hf", 0.6553, 0.4836, 0.6983], ["Si", 0.2629, 0.6133, 0.5917], ["O", 0.5946, 0.7282, 0.5677], ["O", 0.9681, 0.4407, 0.6176], ["Si", 0.1783, 0.5522, 0.7861], ["O", 0.8964, 0.9102, 0.4674], ["O", 0.6433, 0.8669, 0.8639], ["O", 0.4, 0.065, 0.7972], ["O", 0.0757, 0.5699, 0.8871], ["O", 0.0778, 0.4989, 0.4697], ["Si", 0.2738, 0.0715, 0.8199], ["O", 0.3879, 0.6724, 0.6973], ["Si", 0.8768, 0.7938, 0.5933], ["O", 0.4591, 0.5239, 0.843], ["O", 0.2086, 0.5902, 0.74], ["O", 0.5773, 0.9504, 0.5914], ["O", 0.1428, 0.9134, 0.6773], ["Si", 0.3035, 0.3498, 0.9393], ["O", 0.206, 0.1946, 0.8124], ["O", 0.5312, 0.791, 0.6439], ["O", 0.9266, 0.8875, 0.9754], ["O", 0.6425, 0.3538, 0.864], ["Hf", 0.7909, 0.3701, 0.8939], ["O", 0.2097, 0.3612, 0.5168], ["O", 0.1362, 0.5972, 0.614], ["Si", 0.0048, 0.8912, 0.6688], ["O", 0.4302, 0.9484, 0.4643], ["Hf", 0.7737, 0.5698, 0.7952], ["O", 0.6095, 0.6146, 0.4509], ["Si", 0.5853, 0.737, 0.8562], ["Si", 0.0757, 0.2114, 0.9321], ["Si", 0.5009, 0.1363, 0.7728], ["O", 0.0534, 0.8433, 0.8591], ["Si", 0.9463, 0.246, 0.472], ["O", 0.6625, 0.5536, 0.7516], ["Hf", 0.5824, 0.6597, 0.5135], ["O", 0.9908, 0.3154, 0.511], ["O", 0.7669, 0.3264, 0.6087], ["O", 0.0968, 0.1388, 0.9751], ["O", 0.8129, 0.3963, 0.7844], ["Si", 0.4003, 0.7543, 0.9176], ["O", 0.4224, 0.3863, 0.915], ["O", 0.915, 0.656, 0.5896], ["O", 0.3059, 0.4956, 0.569], ["O", 0.8762, 0.4962, 0.8554]]}, "definitions": "The barrier for holes is the channel's valence edge less the insulator's, and that for electrons is the insulator's conduction edge less the channel's. By our own rule, the glass's valence edge passes over one filled level for every 20 anions, which in oxides usually puts it 0.2 to 0.7 eV under the highest, and with nitrogen can put it further. Its conduction edge passes over up to as many empty levels that are spread over fewer than ten atoms.", "run_times": ["r²SCAN and HSE06 on the channel's crystal in our DFT code (8 atoms): 85 s on 16 vCPUs (Intel Xeon).", "melt, quench and vibrations of the glass with PET-MAD, 6 runs (114 atoms): 2,569 to 2,647 s each on 4 vCPUs (AMD EPYC).", "r²SCAN relaxation of the glass in our DFT code, 6 runs (114 atoms): 123 to 323 s each on 16 vCPUs (AMD EPYC, Intel Xeon).", "levels of the glass in our DFT code, once with HSE06 and twice with dielectric-dependent PBE0, 6 runs (114 atoms): 223 to 369 s each on 16 vCPUs (AMD EPYC, Intel Xeon).", "melt and quench of the insulator on the channel with PET-MAD, 10 runs (244 atoms): 662 to 1,452 s each on 16 vCPUs (AMD EPYC, Intel Xeon).", "r²SCAN relaxation of the stack in our DFT code, 10 runs (244 atoms): 157 to 298 s each on 16 vCPUs (AMD EPYC)."]}